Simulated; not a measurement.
{"film": "amorphous In–Ga–Zn oxide (In:Ga:Zn = 1:4:1)", "defect": "an oxygen vacancy", "method": "Plane-wave PAW DFT in VASP 6.6.1, with the potentials In_d, Ga_d_GW, Zn, O and H, at 450 eV, in a periodic amorphous cell of about 72 metal atoms, made self-consistent at the one k-point (¼, ¼, ¼). Each run begins with a rough one in PBEsol, which in a charged cell gives a BRMIX warning, as it starts from neutral atoms. Every run is a single point at a structure that r²SCAN relaxed in our DFT code, in a cell that a learned potential had quenched. A defect's structure is a minimum from a search about one site. It needn't be the lowest there, nor its charge the stable one. The cell has one defect for about 100 O, and a uniform background cancels any charge. Its O are matched to the perfect film's by the least movement, which also names any vacant site, and a distance from the defect is from the nearest of that site and its H. The O K edge is the absorption of X-rays by one O's 1s electron, in the dipole approximation, as the mean of three polarisations. The cell is made self-consistent, without spin, with a whole 1s electron or half of one taken from that O and from the cell, in the meta-GGA r²SCAN or LAK. With that density held, the empty levels are found at four special k-points. A line's energy is its level, plus the cost in total energy of the whole hole in the same functional, plus one constant for each method, which puts crystalline ZnO's highest peak at 537.6 eV, the median of seven published spectra, which span 1.1 eV. Lines are Gaussians, 1 eV wide at half height, and there are no vibrations or excitations of a second electron. Everything is for 528 to 548 eV. The edge is where the cross-section first reaches 0.25 Mb, the mean energy is weighted by it, and a peak is a maximum that stands out by 3% of the highest. An initial-state shift is the depth of r²SCAN's 1s level with no hole, less the mean in the perfect cell. For that, the levels of the half of the atoms that lie furthest from the defect are aligned with the perfect cell's. The O is the hydroxyl's, or at a vacancy the one within 4 Å whose level the vacancy changes most, up or down. It's compared with the O at the same site of the perfect film. A film's spectrum would be the mean over all its O. The initial-state shifts aren't corrected for the charged defect's periodic images or background. In, Ga and Zn count as bonded to O within 2.65, 2.35 and 2.5 Å, and to H within 2.45, 2.2 and 2.25, and H to O within 1.3.", "film's_making": "The film is modelled by 8 cubic, periodic and stoichiometric cells of 174 atoms, with no surface and no hydrogen of their own. A learned potential cooled each from a melt, at 10 K/ps from 1,900 to 700 K, at no pressure. r²SCAN relaxed the cells to zero pressure, though a cube keeps a shear stress of about 1 GPa, and aged them: it put a vacancy (neutral, and +2) or a proton at each O, or a hydride beside each metal atom, relaxed, undid that and relaxed again, and kept any form that was over 0.04 eV lower with no O–O or metal–metal bond. A wider search can still find lower ones. A sputtered or ALD film isn't made so, and its structure may differ.", "known_errors": "At three sites in r²SCAN with a whole hole, a 3×3×3 mesh in place of the four k-points changed the cross-section by 1% on average, and moved the edge and peaks by at most 0.1 eV, though a faint peak can come or go. No larger cell was tried, and no second code has repeated a spectrum.", "lab_check": "Six measured peaks of crystalline β-Ga₂O₃, In₂O₃ and Mg(OH)₂ were compared with our nearest ones. On the scale that we had fixed beforehand, from the highest peaks of ZnO and MgO, r²SCAN's with a whole hole were 1.0 eV off on average, or 30% of the peaks' spacing, which misses our bar of 15%. That matched different peaks of MgO, so after seeing the spectra we set the scale here on ZnO alone. On it the miss is 0.5 eV (15%) with a whole hole in either functional, which is no fresh test. Half a hole does as well on the oxides, but gives no separate first peak in the hydroxide. The heights weren't checked, and we found no measured spectrum of a film like these or of a defect.", "series": "O K edges: oxygen vacancies in amorphous In–Ga–Zn oxide (In:Ga:Zn = 1:4:1)", "cell": {"name": "cell 2, site 131", "atoms_with_no_defect": "In12 Ga48 Zn12 O102", "side_Å": 12.82, "film's_density_g/cm³": 5.53}, "charge": "+2", "metals_about_the_vacant_site_in_the_perfect_film": "Ga3", "atoms_within_4_Å_of_the_defect_or_described_below,_by_their_numbers_in_this_cell,_xyz_in_Å": "the vacant site: 0.00 0.00 0.00; Ga 21: 0.49 1.73 -0.29; O 85: 1.05 0.76 1.42; O 90: -0.86 1.04 -1.42; O 158: 1.59 0.32 -1.30; Ga 50: 0.07 -0.58 -2.04; Ga 48: -1.76 -1.35 0.53; O 82: -1.33 -1.68 -1.23; O 81: -0.69 -2.10 1.78; In 0: 0.98 -1.13 2.41; O 77: 2.29 -1.65 0.82; O 95: -2.67 0.14 1.32; O 148: -0.35 2.86 0.94; Ga 17: 3.24 -0.37 -0.19; O 110: 1.00 -2.20 -2.28; Ga 29: 0.84 2.24 2.53; O 161: 1.56 2.99 -1.23; Ga 43: -2.36 1.63 -2.32; Ga 37: -2.38 1.44 2.61; Ga 42: 2.62 1.79 -2.17; O 135: -0.10 -0.38 -3.95", "about_this_form": ["The film doesn't go back once this defect is undone, so its changes include a lasting rearrangement."], "O": "atom 85", "is": "the most changed O within 4 Å", "neighbours_(and_how_many_O_each_metal_has)": "Ga at 1.86 Å (5 O), Ga at 2.05 Å (5 O), In at 2.13 Å (5 O)", "from_the_defect_Å": 1.92, "in_the_perfect_film": "Ga at 1.80 Å (4 O), In at 2.03 Å (5 O)", "moved_from_there_Å": 1.35, "initial-state_shift_in_r²SCAN_eV": 0.07, "of_which_the_change_from_the_perfect_film_eV": 0.82, "absorption_in_the_perfect_film": {"cross-section_in_Mb_at_every_0.5_eV_from_528_eV": {"r²SCAN, whole hole": "0.00 0.00 0.00 0.00 0.02 0.08 0.19 0.31 0.48 0.69 0.81 0.90 0.96 0.82 0.70 0.67 0.71 0.74 0.69 0.61 0.57 0.61 0.59 0.53 0.48 0.46 0.46 0.44 0.41 0.38 0.35 0.32 0.32 0.31 0.32 0.34 0.36 0.38 0.41 0.43 0.45", "r²SCAN, half a hole": "0.00 0.00 0.00 0.01 0.03 0.09 0.17 0.30 0.45 0.57 0.71 0.93 1.03 0.93 0.81 0.82 0.88 0.88 0.86 0.75 0.71 0.74 0.74 0.70 0.64 0.61 0.60 0.56 0.51 0.48 0.42 0.38 0.35 0.35 0.37 0.39 0.40 0.42 0.45 0.48 0.49", "LAK, whole hole": "0.00 0.00 0.00 0.00 0.02 0.09 0.20 0.31 0.48 0.69 0.83 0.93 0.98 0.83 0.70 0.66 0.67 0.68 0.63 0.56 0.54 0.58 0.56 0.50 0.46 0.46 0.46 0.43 0.39 0.36 0.34 0.32 0.31 0.30 0.31 0.34 0.36 0.38 0.40 0.43 0.44"}, "peaks_in_eV_(and_Mb)": {"r²SCAN, whole hole": "533.9 (0.96), 536.4 (0.74), 538.6 (0.61)", "r²SCAN, half a hole": "533.9 (1.03), 536.2 (0.88), 538.8 (0.74)", "LAK, whole hole": "533.9 (0.99), 538.6 (0.58)"}, "edge_eV": {"r²SCAN, whole hole": 531.25, "r²SCAN, half a hole": 531.32, "LAK, whole hole": 531.25}, "mean_energy_eV": {"r²SCAN, whole hole": 538.32, "r²SCAN, half a hole": 538.54, "LAK, whole hole": 538.27}}, "absorption_with_the_defect": {"cross-section_in_Mb_at_every_0.5_eV_from_528_eV": {"r²SCAN, whole hole": "0.00 0.00 0.00 0.00 0.00 0.01 0.07 0.17 0.31 0.51 0.69 0.83 0.96 1.05 1.03 0.96 0.80 0.67 0.60 0.58 0.58 0.62 0.66 0.65 0.61 0.55 0.51 0.51 0.46 0.36 0.29 0.28 0.31 0.34 0.34 0.38 0.41 0.40 0.41 0.43 0.40", "r²SCAN, half a hole": "0.00 0.00 0.00 0.00 0.00 0.03 0.10 0.21 0.36 0.50 0.59 0.67 0.85 1.02 1.17 1.11 0.92 0.85 0.79 0.75 0.76 0.80 0.82 0.80 0.76 0.68 0.69 0.68 0.56 0.44 0.36 0.36 0.39 0.39 0.40 0.44 0.45 0.47 0.49 0.46 0.42", "LAK, whole hole": "0.00 0.00 0.00 0.00 0.00 0.03 0.10 0.19 0.33 0.53 0.69 0.81 0.94 1.04 1.00 0.90 0.75 0.64 0.58 0.57 0.57 0.59 0.62 0.61 0.59 0.54 0.50 0.51 0.46 0.36 0.29 0.27 0.30 0.34 0.35 0.38 0.40 0.38 0.41 0.42 0.38"}, "peaks_in_eV_(and_Mb)": {"r²SCAN, whole hole": "534.6 (1.05), 539.1 (0.66), 547.4 (0.43)", "r²SCAN, half a hole": "535.1 (1.18), 539.0 (0.82), 547.0 (0.49)", "LAK, whole hole": "534.5 (1.04), 539.2 (0.62), 547.4 (0.42)"}, "edge_eV": {"r²SCAN, whole hole": 531.82, "r²SCAN, half a hole": 531.63, "LAK, whole hole": 531.75}, "mean_energy_eV": {"r²SCAN, whole hole": 538.55, "r²SCAN, half a hole": 538.8, "LAK, whole hole": 538.51}}, "change_from_the_perfect_film_eV": {"edge": {"r²SCAN, whole hole": 0.57, "r²SCAN, half a hole": 0.3, "LAK, whole hole": 0.51}, "mean energy": {"r²SCAN, whole hole": 0.23, "r²SCAN, half a hole": 0.25, "LAK, whole hole": 0.24}}, "run_times": ["r²SCAN ground state, with core levels and field gradients, in VASP, 2 runs (173 to 174 atoms): 726 to 900 s each on 16 vCPUs (AMD EPYC).", "r²SCAN single point with a core hole, and its absorption at that density, in VASP, 2 runs (173 to 174 atoms): 1,786 to 2,316 s each on 16 vCPUs (AMD EPYC, Intel Xeon).", "r²SCAN single point with half a core hole, and its absorption at that density, in VASP, 2 runs (173 to 174 atoms): 1,943 to 2,377 s each on 16 vCPUs (Intel Xeon).", "LAK single point with a core hole, and its absorption at that density, in VASP, 2 runs (173 to 174 atoms): 2,426 to 2,484 s each on 16 vCPUs (AMD EPYC, Intel Xeon).", "LAK ground state, with core levels and field gradients, in VASP, 2 runs (173 to 174 atoms): 810 to 1,434 s each on 16 vCPUs (AMD EPYC)."]}